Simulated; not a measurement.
{"material": "amorphous Sb₁₈S₃₆Se₂₇Te₁₉", "family": "infrared chalcogenide glasses", "design": {"base": "S", "second": "Te", "second_percent": 19, "third": "Se", "third_percent": 27, "fourth": "Sb", "fourth_percent": 18}, "nominal_atomic_percent": {"S": 36.0, "Sb": 18.0, "Se": 27.0, "Te": 19.0}, "method": "One cell of this glass. A learned potential (a NEP) made a melt of about 100 atoms at 1400 K. The DFT code then cooled it on r²SCAN+rVV10's own forces, from 1200 to 300 K at 14 K/ps under 0.3 GPa, at Γ, with large-core PAW datasets, a cutoff of 300 eV, a smearing of 0.15 eV, steps of 7 fs and a loose convergence of the electrons. It then relaxed the atoms and the volume at 0 K, with its usual datasets. One cell's values scatter about the glass's. The load was chosen to bring six trial glasses near their measured densities when a learned potential cooled them. So fast a quench leaves more disorder than a real glass has, and the composition may really crystallise or unmix. The DFT code calculated the cells in r²SCAN+rVV10 at Γ, without spin. A cell counts as relaxed if no force is over 0.15 eV/Å. A learned potential proposes how the ions follow a strain or a field, and directions in which it slides are pinned. That can leave one cell's modulus a fifth too high. The moduli are Voigt's averages, an upper bound. Neighbours are counted within 0.4 Å of the sum of their covalent radii but not across four-membered rings, and their means are over the atoms. The mean bond length averages each kind of bond's median. The formation energy is from the elements' crystals, in the same build and at the same cutoff but on their own k-meshes, with no correction. The electrons' responses are plain r²SCAN's. ε∞ and the Born charges are by perturbation theory, on a shifted 2×2×2 mesh. The spectrum is the DFT code's, of independent electrons on a 2×2×2 mesh, with the empty bands raised by HSE06's shift. Tauc's line is fitted where α is 100,000 to 400,000 per cm. The index is at 1550 nm, from that spectrum alone. The index leaves out the defects' absorption, below the Tauc gap or under 0.25 eV in r²SCAN. From that cut up to the foot of the range of Tauc's fit, or to 0.2 eV above the cut if that is higher, ε₂ is capped by a curve of Tauc's form, (1 − cut/E)², which is scaled to meet the spectrum there, so that ε₂ falls to zero with no step. That shape is a choice. The cut, and the share of ε₂ that the cap keeps, are the whole glass's. A nearly gapless cell's index can be a fifth from the others'. The gap between a cell's HSE06 levels is left out where its gap at Γ in r²SCAN+rVV10 is under 0.25 eV, as such a cell may have a lower state with spin.", "check_against_measurements": "None of these values has been checked against measurements.", "atoms_in_the_cell": {"S": 36, "Sb": 18, "Se": 27, "Te": 19}, "density_g_per_cm3": 4.366, "youngs_modulus_gpa": null, "mean_coordination": 2.18, "mean_bond_length_angstrom": 2.472, "formation_energy_ev_per_atom": -0.034, "refractive_index": 2.978, "tauc_gap_ev": 1.266, "bulk_modulus_gpa": null, "shear_modulus_gpa": null, "hse06_gap_between_levels_at_gamma_ev": null, "failures": ["It gave no response to a field. Its gap in r²SCAN is under 0.25 eV, at Γ or on a 2×2×2 mesh, which is too narrow for a response to a field."], "structure_relaxed_by_dft": {"cubic_cell_side_angstrom": 14.432, "positions_angstrom": {"S": [[4.637, 9.309, 11.877], [0.313, 2.114, 9.672], [3.254, 0.295, 0.976], [14.273, 7.301, 7.744], [14.034, 4.29, 2.216], [8.912, 1.934, 7.693], [7.908, 9.981, 7.13], [10.324, 12.988, 8.224], [12.609, 7.468, 6.551], [8.51, 5.26, 1.716], [4.39, 13.402, 14.161], [13.046, 6.481, 4.801], [4.589, 1.662, 1.618], [5.9, 13.43, 7.621], [10.807, 11.177, 8.971], [7.965, 10.887, 3.523], [11.323, 0.526, 5.604], [7.637, 1.562, 6.143], [7.126, 5.01, 7.055], [9.924, 4.088, 4.926], [6.117, 13.41, 3.329], [10.905, 11.016, 5.437], [0.111, 2.45, 13.275], [2.752, 4.056, 0.018], [7.225, 7.496, 9.56], [8.517, 1.663, 2.148], [5.679, 6.907, 3.826], [11.197, 8.058, 9.284], [5.538, 5.944, 0.491], [5.135, 9.448, 0.937], [13.656, 12.092, 7.149], [9.768, 4.814, 9.643], [4.419, 0.32, 7.231], [5.222, 2.586, 12.109], [11.374, 12.809, 2.021], [11.549, 1.9, 14.428]], "Sb": [[5.185, 0.461, 10.853], [7.408, 3.744, 4.982], [8.643, 11.962, 5.705], [9.722, 5.836, 14.083], [10.296, 9.859, 3.34], [6.808, 7.663, 1.721], [9.298, 6.724, 8.251], [7.648, 3.597, 9.05], [1.699, 1.444, 3.949], [3.644, 8.126, 13.955], [13.003, 1.926, 11.432], [10.49, 5.763, 3.222], [2.026, 3.439, 12.139], [0.916, 5.589, 0.573], [10.516, 14.149, 13.968], [4.33, 5.279, 2.598], [12.856, 2.566, 5.174], [13.131, 13.199, 3.666]], "Se": [[4.488, 7.252, 7.313], [2.915, 12.652, 12.738], [5.306, 0.939, 3.685], [2.879, 8.082, 5.795], [10.754, 8.167, 0.459], [13.008, 7.848, 1.157], [9.314, 7.72, 4.484], [12.133, 3.71, 7.4], [1.975, 10.094, 0.07], [1.08, 4.031, 3.902], [5.756, 10.085, 6.683], [1.342, 12.438, 7.515], [14.208, 0.738, 2.355], [1.223, 8.97, 7.215], [7.998, 7.566, 13.146], [9.664, 0.291, 11.47], [13.422, 13.762, 11.185], [7.863, 10.989, 10.677], [14.299, 11.27, 2.263], [0.412, 1.267, 6.246], [2.676, 14.385, 11.077], [2.359, 6.971, 2.254], [9.04, 11.309, 14.168], [4.676, 1.956, 8.758], [1.002, 5.84, 11.488], [8.992, 2.517, 11.997], [12.726, 12.91, 13.281]], "Te": [[0.095, 9.423, 12.908], [12.485, 14.253, 7.575], [7.069, 2.219, 13.641], [3.492, 5.022, 8.045], [14.333, 4.199, 8.492], [3.16, 8.885, 10.009], [8.598, 13.554, 2.742], [2.497, 12.787, 5.139], [12.963, 5.393, 12.067], [10.262, 11.322, 11.496], [2.165, 10.796, 3.375], [13.418, 8.688, 3.543], [0.98, 10.571, 10.585], [4.727, 11.428, 8.607], [6.783, 6.092, 11.411], [6.864, 11.011, 13.018], [3.808, 3.694, 5.688], [11.613, 7.747, 11.595], [10.803, 2.329, 2.295]]}}, "notes_on_the_results": {"why_null": "Values of hse06_gap_between_levels_at_gamma_ev that aren't known to be sound are left out. Values of youngs_modulus_gpa, bulk_modulus_gpa and shear_modulus_gpa that aren't known to be sound are left out."}, "run_times": ["melt and quench on a learned NEP in LAMMPS, and an anneal on PET-MAD-S 1.6, of which only 4 hot melts are used here, 6 runs (100 atoms): 1,067 to 1,202 s each on 4 vCPUs (AMD EPYC).", "r²SCAN+rVV10 dynamics in the DFT code, for one of a quench's four stages, 16 runs (100 atoms): 269 to 448 s each on one H100.", "r²SCAN+rVV10 relaxation, 4 runs (100 atoms): 132 to 523 s each on 8 vCPUs (AMD EPYC).", "r²SCAN optical spectrum and HSE06 levels in the DFT code, 4 runs (100 atoms): 124 to 505 s each on 16 vCPUs (AMD EPYC, Intel Xeon).", "r²SCAN+rVV10 elastic constants in the DFT code, with the ions' moves proposed by the learned potential PET-MAD-S 1.6, 4 runs (100 atoms): 243 to 568 s each on 16 vCPUs (AMD EPYC, Intel Xeon).", "r²SCAN response to a field in the DFT code, 3 runs (100 atoms): 19 to 22 s each on one H100.", "r²SCAN+rVV10 force constants in the DFT code, along moves proposed by the learned potential PET-MAD-S 1.6, 3 runs (100 atoms): 129 to 275 s each on 16 vCPUs (AMD EPYC, Intel Xeon)."]}